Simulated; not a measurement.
{"formula": "GeSi3O8", "space_group": "P3_221", "property": "point defect", "of": {"defect": "N on O's site", "site": ["O", "6c", 0.0582, 0.8527, 0.5585]}, "method": {"name": "HSE06 supercell at one k-point, with the atoms held where r²SCAN left them after a search in PBEsol, and corrected for its size", "program": "VASP 6.6.1, with our DFT code for the band gap and the permittivities, and pydefect 0.10.1 for the correction", "known_error": "Only two deep acceptors' levels were checked, which were 0.06 and 0.13 eV deeper than measured."}, "notes": ["Only the nearest neighbours are listed, so longer bonds may be left out.", "The remaining notes are on the crystal's structure and ground state.", "The gap in r²SCAN is typically 20 to 30% too narrow, by our tests."], "caution": "Some of these results are doubtful; see the notes after them.", "values": {"host_band_gap_eV": 6.97, "stable_charges": [0, -1], "further_charges_may_be_stable": true, "transition_levels": [{"charges": "0/-1", "above_valence_band_eV": 3.59, "below_conduction_band_eV": 3.38}]}, "structure": {"cell": {"a": 9.877, "c": 5.465}, "sites": [["Ge", "3a", 0.2359, 0, "2/3"], ["Si", "3a", 0.7296, 0, "2/3"], ["Si", "6c", 0.232, 0.5026, 0.6811], ["O", "6c", 0.0582, 0.8527, 0.5585], ["O", "6c", 0.0658, 0.3701, 0.5717], ["O", "6c", 0.1408, 0.7072, 0.2306], ["O", "6c", 0.2095, 0.6407, 0.7957]], "relaxed_in": "r²SCAN", "starting_structure": "an ordered model of a disordered alloy, made by putting other elements into a structure from the Materials Project or the Crystallography Open Database and relaxing it with the learned potential PET-OMat"}, "ground_state": {"method": "r²SCAN", "program": "our DFT code", "energy_above_hull_meV_per_atom": 22, "magnetic_order": "none"}, "notes_on_the_results": {"notes": ["Charges from +1 to −1 were calculated, in a supercell of 72 atoms whose images lie 9.9 Å apart. There, at one mean-value k-point, away from Γ, VASP relaxed nine defect structures with PBEsol, and then, with r²SCAN, the best at each charge that the defect held. A relaxation stops, often at its first step in the second functional, once it is predicted to gain under 4 meV more in the first or 8 meV in the second, and that gain is counted. One that runs out of steps may have up to 50 meV left. The size correction (after Kumagai and Oba) uses a static permittivity of 4.7 to 5.0 by axis. Of three sites it is on the one that is lowest at a charge of −1, by 0.41 and 0.48 eV in PBEsol. Its other charges were started only there, and on another site its levels may differ. Of the four sites that O has, only three were calculated.", "VASP then ran HSE06 on three of the defect's structures and on the perfect cell, with the atoms held. Those are the states that were stable in r²SCAN or might become so, and the hybrid hasn't tested any other charge. The valence-band top is the perfect cell's highest level, moved by r²SCAN's step from its k-point to the true top, and the gap of 7.0 eV is HSE06's by our DFT code.", "The study in r²SCAN has these doubts. At a charge of +1, but for the move of the valence-band top to HSE06's, holes are bound hardly more deeply than in the perfect crystal, if at all, and may lie on the host. So that charge isn't counted. Whether a charge more positive than 0 is stable isn't known, since that turns on an energy that this method can't give. The hybrid ran only on its structures, so a level beside a charge of +1 isn't settled here either.", "As the Fermi level rises through the gap, the defect's charge goes from 0 to −1. (0/−1) lies 3.59 eV above the valence-band top and 3.38 eV below the conduction-band bottom. No positive state was found to be stable in the gap (though the crossing (+1/0) lies only 0.34 eV inside the valence band).", "Counting from the valence-band top, the study from r²SCAN's energies, in the same gap, has (+1/0) at 0.16 eV; (0/−1) at 3.62 eV. Not all of that study's levels are settled.", "At a charge of −1, it has 1 Si at 1.63 Å and 1 Ge at 1.73 Å, where O had 1 Si at 1.62 Å and 1 Ge at 1.73 Å, and lies 0.3 Å off the site. At a charge of 0, with one unpaired electron and 85% of the atoms' spin on one N, it has 1 Si at 1.71 Å and 1 Ge at 1.81 Å, where O had 1 Si at 1.62 Å and 1 Ge at 1.73 Å.", "At a charge of +1, HSE06 leaves a force of 1.4 eV/Å, net of any in the perfect cell, on an atom of a localised state that misses being stable by 0.34 eV, so that state might gain up to some tenths of an eV by relaxing.", "HSE06 often makes so wide a gap too narrow, by a few tenths of an eV or, in the widest, by over 2 eV, so levels may lie further from one edge or both than is given, and one just inside the true gap may be missed."]}, "run_times": {"this_property": ["Our DFT code, r²SCAN single point (36 atoms, 36 k-points): 25 s on 4 vCPUs (AMD EPYC).", "Our DFT code, HSE06 single point with band energies (36 atoms, 16 k-points, bands at 1 k-point): 73 s on 16 vCPUs (AMD EPYC).", "Our DFT code, r²SCAN single point with band energies (36 atoms, 45 k-points, bands at 4 k-points): 38 s on 4 vCPUs (AMD EPYC).", "Our DFT code, r²SCAN DFPT Γ-point phonons, permittivity and Born charges with their ground state (36 atoms, 36 k-points, 36-point k-mesh for the density and further k-points of its own for the field's response): 1.9 min on 16 vCPUs (AMD EPYC).", "pydefect, finite-size charge corrections, 10 runs: 2 to 3 s each on 4 vCPUs (AMD EPYC), summing to 28 s.", "Its runs, timed or not, include those on the perfect crystal, and the semilocal search for the defect's structures."]}}